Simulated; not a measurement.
{"fragment": "HCOO", "formula": "CHO2", "covered_by": "chd*, 3 in the cell, or 1.9 a nm²", "abbreviations": {"chd": "1,3-cyclohexadiene, C6H8"}, "face": "Ru(0001)", "about": "Part of a network of reactions for the thermal atomic layer deposition of Ru on itself. The slab was cut from the crystal at rev-vdW-DF2's lattice (a = 2.711, c = 4.276 Å), and is 6.4 Å thick, with its lowest 50% of atoms held. In rev-vdW-DF2's tests of this slab with Cl, CO and an adatom, a finer k-mesh than the energies' moved an energy of adsorption by up to 0.01 eV (0.5%), a wider cell (where the site was the same) by 0.01 eV (0.6%), and more held layers by 0.07 eV (3.3%), where the percentages are of those energies' mean size.", "method": "Plane-wave PAW DFT in our DFT code. rev-vdW-DF2 made the structures and vibrations, from starts that learned potentials proposed, and r²SCAN+rVV10, optB88-vdW and RPBE are single points on those structures. optB88-vdW is close kin to rev-vdW-DF2, so their agreement shows little. RPBE has no dispersion, so it binds large fragments too weakly, to the slab and to each other. A star marks what is adsorbed. Energies are electronic, with no zero-point energy unless they say so. PET-MAD ran with D3 dispersion. The slab is Ru100, with its lowest 50 atoms held, in a cell of 1.59 nm² by 22.5 Å, with a dipole correction. Its k-mesh is 2×2 shifted for structures and 3×3 shifted for energies, which are extrapolated from a Gaussian smearing of 0.2 eV. Each energy had a search for lower electronic states. rev-vdW-DF2's also tested for a magnet, and the other methods have spin only where it found one. In a bond or a structure the slab's atoms are marked (s) and the layer's (l), and z is from the slab's highest atom under the layer alone. Atoms count as bonded within 1.22 times the sum of their covalent radii plus 0.1 Å, and hollows of different stacking aren't told apart. Wavenumbers are with the slab held still, so by the reduced mass the stretch of a bond to one of its atoms is too low, by up to about half where that atom is much the lighter. The layer is held still too, so the stretch of a heavy atom's bond to one of its light atoms can be several times too low. The layer's copies are spectators, and whatever the equation names is added to them. Every structure has that same count, which stay whole on the slab but are arranged anew, and its energy is taken against the layer alone, as its own search arranged it, which needn't be the lowest way. What is added can squeeze the spectators into the rest of a small cell, which can cost more than on a wide face at this coverage. Only a metal atom that is added, bare or in a complex, may bond to spectators, and not if one of its ligands is their like. Any other bond to one counts as another species, and so as another step. Whether such a layer would form, or last at a process's temperature, isn't tested here.", "the_layer_alone_in_rev-vdW-DF2": {"copies_by_their_bonds": {"C to 1 Ru (×3); C to 2 Ru; H to 1 Ru": 3}}, "known_errors": ["Against 9 binding energies of H, O and small molecules on Ru, Rh and Ir, derived from measurements, the mean absolute error was 0.33 eV (29% of the mean size) in rev-vdW-DF2, 0.49 (43%) in r²SCAN+rVV10, 0.33 (29%) in optB88-vdW and 0.29 (25%) in RPBE. In rev-vdW-DF2, all of them were too strong. RPBE's error is mostly that of NH₃ and two alkanes, which it binds too weakly or not at all. In rev-vdW-DF2, 7 differences between them of over 0.2 eV (0.61 on average) were 25% off, and 100% had the right sign. So rev-vdW-DF2 missed our pass mark (0.2 eV and 25%, with differences under 50% off and 85% right in sign). Trends between faces are barely tested. No measured case had a halogen, a precursor or a large ligand, or was on Mo or a compound.", "That check is of clean faces. Among spectators only two values were checked, water's binding among O on Ru and CO's barrier to burning among O on Rh (with 0.44 of a layer, against the measured 0.5), and the mean absolute error was 0.18 eV (20% of the mean size) in rev-vdW-DF2, 0.33 (37%) in r²SCAN+rVV10, 0.18 (21%) in optB88-vdW and 0.27 (30%) in RPBE. These are too few for a pass.", "A lower arrangement may exist. A fragment that is no step's reactant has seldom had such a start.", "Of 161 random states and tops on covered faces, a search twice as long from another seed found one lower by over 0.1 eV for 29 (18%), by 1.12 eV at most, and only a higher one for 25. It found one for 1 of the 2 that had none.", "In 14 random cases with no spin in the narrower cells, VASP's r²SCAN+rVV10 gave the saddles' heights over their two ends within 0.008 eV of this program's on average (1.0% of their mean size), and 0.04 eV at worst."], "search": "The learned potential PET-MAD relaxed 73 starts, and then 32 changes to the lowest. Another learned potential relaxed the lowest again. DFT relaxed 4 of the proposed structures.", "reaction": "2 H2O(g) + CH4(g) → HCOO* + 3.5 H2(g)", "its_energy_eV": {"covered": {"rev-vdW-DF2": 0.59, "r²SCAN+rVV10": 0.62, "optB88-vdW": 0.44, "RPBE": 1.69, "range": "1.25 eV, 150% of their mean size (0.18 eV without RPBE)", "signs": "agree"}, "clean": {"rev-vdW-DF2": 0.67, "r²SCAN+rVV10": 0.73, "optB88-vdW": 0.54, "RPBE": 1.57}}, "rise_from_the_clean_face_eV": {"rev-vdW-DF2": -0.09, "r²SCAN+rVV10": -0.11, "optB88-vdW": -0.09, "RPBE": 0.12, "range": "0.23 eV, 224% of their mean size (0.02 eV without RPBE)", "signs": "differ, but only by RPBE's"}, "in_rev-vdW-DF2": {"bonded": "O to 1 Ru (×2)", "bonded_on_the_clean_face": "O to 1 Ru (×2)", "bonds_to_the_slab_Å": {"O1–Ru(s)": [2.14], "O4–Ru(s)": [2.14]}, "own_bonds_Å": {"O1–C2": 1.27, "C2–H3": 1.11, "C2–O4": 1.27}, "bader_charge_e": -0.65, "bader_charges_e": {"O1": -1.13, "C2": 1.56, "H3": 0.05, "O4": -1.14}, "work_function_eV": {"the_layer_alone": 3.68, "with_it": 3.59}, "wavenumbers_cm-1": "117 132 157 288 318 325 743 946 1294 1324 1504 2916", "to_the_nearest_spectators_Å": ["O1–H(l) 2.33", "O4–H(l) 2.36", "O1–H(l) 3.58"], "structure_Å": "O1 0.00 0.00 2.01; C2 0.55 0.99 2.57; H3 0.46 1.04 3.67; O4 1.20 1.93 2.01; Ru(s) 0.04 -0.24 -0.12; Ru(s) 1.38 2.09 -0.11; H(l) 1.95 -1.23 2.40; H(l) 3.11 3.26 2.38; H(l) -2.99 -1.93 2.43"}, "notes": ["Some of the clean face's values are from a cell of another width."], "run_times": ["a search for a fragment's layers with the learned potential PET-MAD (226 atoms): 4,389 s on 16 vCPUs (AMD EPYC).", "anneals by molecular dynamics, and relaxations with a learned potential, and not DFT (142 atoms): 111 s on one shared H100.", "relaxations with a learned potential, and not DFT, 2 runs (142 to 146 atoms): 1 to 2 s each on one shared H100.", "rev-vdW-DF2 relaxation of a slab in our DFT code, 8 runs (142 to 146 atoms): 202 to 976 s each on 16 vCPUs (AMD EPYC, Intel Xeon).", "rev-vdW-DF2 single point on a slab in our DFT code, with a search for lower electronic states, 4 runs (142 to 146 atoms): 122 to 1,234 s each on 16 vCPUs (AMD EPYC, Intel Xeon).", "a search for a fragment's poses with the learned potential PET-MAD (104 atoms): 648 s on 16 vCPUs (AMD EPYC).", "a search for a fragment's poses among spectators with the learned potential PET-MAD (146 atoms): 1,088 s on 16 vCPUs (Intel Xeon).", "r²SCAN+rVV10 single point on a slab in our DFT code, with a search for lower electronic states, 2 runs (142 to 146 atoms): 341 to 384 s each on 16 vCPUs (AMD EPYC).", "optB88-vdW single point on a slab in our DFT code, with a search for lower electronic states, 2 runs (142 to 146 atoms): 143 to 337 s each on 16 vCPUs (Intel Xeon).", "RPBE single point on a slab in our DFT code, with a search for lower electronic states, 2 runs (142 to 146 atoms): 170 to 293 s each on 16 vCPUs (Intel Xeon).", "rev-vdW-DF2 force constants of an adsorbate by finite differences in our DFT code (146 atoms): 1,108 s on 16 vCPUs (Intel Xeon)."]}